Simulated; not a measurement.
{"formula": "Y4Mg3Mn2", "space_group": "P2/m", "property": "magnetic ground state among collinear orders", "method": {"name": "r²SCAN", "program": "dft", "known_error": "On metals of V to Ni other than oxides and halides in our tests, it told rightly whether a magnet has a net moment or is an antiferromagnet in 82 of 96, made strong magnets' net moments 14% too large on average, and gave moments to 13 of 22 that have no magnetic order. Its competing phases and elements may have used any of our builds. Put on one zero, their energies agreed within 0.13 meV per atom in nine of ten, but about one magnetic run in fifty ended in another state."}, "notes": ["The moments are spins alone, and a site's is that within a sphere whose radius is about 0.4 of its atom's shortest bond.", "A label such as Y1 counts that element's sites, in the structure's order.", "Plain r²SCAN's moments in the antiferromagnetic metals that we tested were about right where the measured ones are large, but 1 to 2 μB too high where those are about 2 μB or less. Plain r²SCAN also gives moments, small or large, to many metals that have no magnetic order."], "caution": "Some of these results are doubtful; see the notes after them.", "structure": {"cell": {"a": 7.765, "b": 3.51, "c": 8.766, "beta": 104.45}, "sites": [["Y", "2m", 0.0534, 0, 0.7038], ["Y", "2m", 0.3872, 0, 0.1984], ["Mg", "1b", 0, 0.5, 0], ["Mg", "2n", 0.3066, 0.5, 0.5226], ["Mn", "2n", 0.3374, 0.5, 0.8979]], "relaxed_in": "r²SCAN", "starting_structure": "a calculated one from the Open Quantum Materials Database"}, "values": {"magnetic_order": "antiferromagnetic", "kind_of_order_is_decided_in_this_method": false, "net_moment_μB_per_formula_unit": 0.0, "site_moments_μB": {"Y1": [0.2, -0.2], "Y2": [0.26, -0.26], "Mn": [3.84, -3.84]}, "list_of_orders": [{"order": "parallel spins", "energy_meV_per_magnetic_atom": 0}, {"order": "the ground state's order (spins opposed in none of the Mn–Mn pairs at 2.68 Å, none at 3.51 Å, all at 6.04 Å and none at 7.56 Å)", "energy_meV_per_magnetic_atom": 2.3}, {"order": "spins opposed in none of the Mn–Mn pairs at 2.68 Å, none at 3.51 Å, all at 6.04 Å and all at 7.56 Å", "energy_meV_per_magnetic_atom": 5.6}, {"order": "spins opposed in none of the Mn–Mn pairs at 2.68 Å, none at 3.51 Å, none at 6.04 Å and all at 7.56 Å", "energy_meV_per_magnetic_atom": 15.6}, {"order": "spins opposed in all of the Mn–Mn pairs at 2.68 Å, none at 3.51 Å, all at 6.04 Å and none at 7.56 Å", "energy_meV_per_magnetic_atom": 100}]}, "ground_state": {"method": "r²SCAN", "program": "dft", "energy_above_hull_meV_per_atom": 63}, "notes_on_the_results": {"notes": ["By their coarse meshes of k-points, the list's energies can be several meV off.", "The magnetic order is undecided, since the lowest states are too close to rank with confidence. One of them has a net moment of 5.8 μB per formula unit, and the values are for another. Spins are parallel out to 4.43 Å, and opposed in all of the Mn–Mn pairs at 5.94 Å and in all at 6.90 Å. The spins form (101) layers 2.4 to 2.7 Å apart, two up and two down.", "This is the lowest state found from 22 collinear starts. The list's distances and energies, per Mn, are from rougher runs with fewer k-points, on the structure relaxed from parallel spins. With the two compared states relaxed and with the full k-points, this state lies 0.7 meV per Mn below parallel spins. The list leaves out further states, from +96 up."]}}